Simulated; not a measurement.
{"formula": "SrScSi4N7", "space_group": "P6_3mc", "property": "Seebeck coefficient against doping and temperature", "of": {"carriers": "holes"}, "method": {"name": "Boltzmann equation at a constant relaxation time, on HSE06's bands with spin–orbit coupling, as our own script fitted them to its levels and r²SCAN's", "program": "The DFT code and BoltzTraP2 26.3.1"}, "notes": ["BoltzTraP2 interpolated the bands from 105 k-points that symmetry leaves distinct, and misses further points near the edges by about 6 meV.", "Each mass is that of one parabolic band with as many holes and the same conductivity or Seebeck coefficient.", "The values without an axis are for grains of all orientations side by side.", "While one sign of carrier conducts, the coefficient depends on how the relaxation time changes with energy, and not on its length. The second set of values has scattering in proportion to the density of states, which in doped crystals missed measurements by more, nearly always falling short, and sometimes had the wrong sign.", "Doping only moves the Fermi level in the static crystal's bands, which is crude at 10²¹ per cm³. Phonon drag and polarons are left out, and whether the crystal can be so doped or so heated isn't calculated.", "The remaining notes are on the crystal's structure and ground state.", "The gap in r²SCAN is typically 20 to 30% too narrow, by our tests."], "caution": "Some of these results are doubtful; see the notes after them.", "values": {"net_doping_per_cm3": [1e+18, 1e+19, 1e+20, 1e+21], "seebeck_coefficient_microvolt_per_K": {"300 K": [694, 496, 299, 108], "600 K": [750, 552, 353, 154], "900 K": [779, 581, 382, 183]}, "seebeck_coefficient_with_scattering_by_density_of_states_microvolt_per_K": {"300 K": [664, 467, 274, 112], "600 K": [746, 548, 351, 158], "900 K": [783, 584, 386, 190]}, "seebeck_coefficient_by_axis_microvolt_per_K": {"a": {"300 K": [661, 463, 266, 85], "600 K": [729, 531, 333, 142], "900 K": [779, 581, 384, 194]}, "c": {"300 K": [702, 504, 306, 111], "600 K": [754, 555, 356, 156], "900 K": [780, 581, 382, 182]}}, "conductivity_over_relaxation_time_1e18_per_ohm_m_s": {"300 K": [0.016, 0.16, 1.6, 15], "600 K": [0.014, 0.14, 1.4, 13], "900 K": [0.013, 0.13, 1.3, 12]}, "conductivity_over_relaxation_time_by_axis_1e18_per_ohm_m_s": {"a": {"300 K": [0.0045, 0.045, 0.43, 3.1], "600 K": [0.0031, 0.031, 0.31, 2.6], "900 K": [0.0027, 0.027, 0.26, 2.4]}, "c": {"300 K": [0.039, 0.39, 3.9, 38], "600 K": [0.036, 0.36, 3.6, 34], "900 K": [0.033, 0.33, 3.3, 31]}}, "fermi_level_below_the_valence_band_top_eV": {"300 K": [-0.15, -0.09, -0.03, 0.06], "600 K": [-0.35, -0.23, -0.11, 0.04], "900 K": [-0.56, -0.38, -0.2, 0.01]}, "conductivity_mass_in_electron_masses": {"300 K": [1.8, 1.8, 1.8, 1.9], "600 K": [2.0, 2.0, 2.0, 2.2], "900 K": [2.2, 2.2, 2.2, 2.4]}, "seebeck_mass_in_electron_masses": {"300 K": [4.7, 4.7, 4.7, 3.9], "600 K": [3.6, 3.6, 3.6, 3.2], "900 K": [3.1, 3.1, 3.0, 2.8]}, "highest_power_factor_over_relaxation_time_1e10_W_per_m_K2_s": {"300 K": 21, "600 K": 32, "900 K": 40}, "doping_at_that_power_factor_per_cm3": {"300 K": 4e+20, "600 K": 7e+20, "900 K": 1e+21}, "seebeck_coefficient_at_that_power_factor_microvolt_per_K": {"300 K": 174, "600 K": 184, "900 K": 183}, "gap_of_these_bands_eV": 4.34}, "structure": {"cell": {"a": 5.898, "c": 9.603}, "sites": [["Sr", "2b", "1/3", "2/3", 0], ["Sc", "2b", "1/3", "2/3", 0.3727], ["Si", "2a", 0, 0, 0.4463], ["Si", "6c", 0.1737, 0.8263, 0.6826], ["N", "2a", 0, 0, 0.2546], ["N", "6c", 0.1572, 0.8428, 0.5051], ["N", "6c", 0.4921, 0.5079, 0.7393]], "relaxed_in": "r²SCAN", "starting_structure": "a calculated one from the Materials Cloud three-dimensional crystals database, as copied in the data set Massive Atomic Diversity"}, "ground_state": {"method": "r²SCAN", "program": "dft", "energy_above_hull_meV_per_atom": 0, "magnetic_order": "none"}, "notes_on_the_results": {"notes": ["The bands are r²SCAN's, corrected by a fit to HSE06's own levels at 60 k-points. Near the edges the fit misses a point that is left out of it by about 27 meV, on average.", "The bands have a gap of 4.34 eV, against a gap of 3.56 eV in r²SCAN with spin–orbit coupling.", "Within 0.3 eV of their top, the valence bands have maxima at M (3 valleys), at Γ (one valley, 0.13 eV lower), at a point near k = (0.06, 0.06, 0) (one valley, 0.25 eV lower) and at A (one valley, with one spin, 0.26 eV lower). Here k is in the reciprocal axes of the conventional cell. Near the conduction band's bottom the fit misses one of HSE06's own levels by 75 meV. Valleys with a barrier of under 15 meV between them count as one. Where the coupling parts the spins, a valley that is named for a point may lie beside it.", "The highest power factor is sought among the dopings of 10¹⁷ to 10²¹ per cm³ that give the coefficient the carriers' own sign, and leave the Fermi level within 0.5 eV of the gap. At 900 K it is still rising at one of those limits."], "on_the_method": {"known_error": "In our only tests with gaps over 1 eV in r²SCAN, on three oxides and TiCoSb, whose gaps reach 2.2 eV, it fell short of all 14 measured coefficients, typically by a third."}}, "run_times": {"this_property": ["r²SCAN+SOC single point with band energies, 6 runs (26 atoms, 48 k-points): from 19 s (bands at 3 k-points) to 76 s (bands at 59 k-points) on 16 vCPUs (AMD EPYC), summing to 4.2 min.", "Gaussian-process model of a hybrid's correction to the bands, 5 runs: 2 to 4 s each on 4 vCPUs (AMD EPYC), summing to 12 s.", "HSE06+SOC single point with band energies, 5 runs (26 atoms, 18 k-points, light settings): from 4.4 min (bands at 9 k-points) to 7.0 min (bands at 12 k-points) on 16 vCPUs (AMD EPYC), summing to 27 min.", "BoltzTraP2, band interpolation and Boltzmann transport (26 atoms, 34 bands, 105 irreducible k-points): 9 s on 4 vCPUs (AMD EPYC).", "BoltzTraP2, band interpolation and search for valleys (26 atoms, 34 bands, 105 irreducible k-points): 4 s on 4 vCPUs (AMD EPYC).", "Together these used 8.4 vCPU-hours."]}}